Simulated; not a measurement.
{"formula": "SrAg2O2", "space_group": "I4_1/amd", "property": "electric field gradients and quadrupole couplings", "method": {"name": "r²SCAN", "program": "dft", "known_error": "In our tests on 74 crystals, 83 quadrupole couplings of various elements lay typically 10% from the measured ones, and within 25% four times in five, though small ones can be far off."}, "notes": ["The gradients are for atoms at rest. Vzz is the tensor's principal value of largest size. A coupling is the size of eQVzz/h, for the isotope's tabulated quadrupole moment Q (Stone, IAEA, INDC(NDS)-0833, 2021).", "The remaining notes are on the crystal's structure and ground state.", "r²SCAN puts Cu's and Ag's filled d levels too high, so such a compound's gap is typically 0.8 to 1.5 eV too narrow, and can close."], "structure": {"origin_choice": 2, "cell": {"a": 5.613, "c": 10.59}, "sites": [["Ag", "8c", 0, 0, 0], ["Sr", "4b", 0, 0.25, 0.375], ["O", "8e", 0, 0.25, 0.1464]], "relaxed_in": "r²SCAN", "starting_structure": "a calculated one from the Open Quantum Materials Database"}, "values": {"sites": {"Ag": {"Vzz_1e21_V_per_m2": -20.5, "asymmetry": 0.47}, "Sr": {"Vzz_1e21_V_per_m2": -11.6, "asymmetry": 0.0, "isotope": "87Sr", "quadrupole_coupling_size_MHz": 85.7, "highest_NQR_line_MHz": 14.3}, "O": {"Vzz_1e21_V_per_m2": -5.12, "asymmetry": 0.29, "Vzz_axis": "at right angles to c", "isotope": "17O", "quadrupole_coupling_size_MHz": 3.17, "highest_NQR_line_MHz": 0.936}}}, "ground_state": {"method": "r²SCAN", "program": "dft", "energy_above_hull_meV_per_atom": 49, "magnetic_order": "none"}, "notes_on_the_results": {"notes": ["By Löwdin's projections, O's p orbital along the axis of Vzz holds 1.76 electrons, and the two across it 1.64 each on average. These counts move charge from anions to cations, so they compare only between sites with like neighbours, and to about 0.03 electron. In our tests an imbalance of under 0.2 electron followed the gradient poorly."]}, "run_times": {"this_property": ["r²SCAN single point with electric field gradients (10 atoms, 245 k-points): 7 s on 4 vCPUs (AMD EPYC).", "r²SCAN single point (10 atoms, 245 k-points): 11 s on 4 vCPUs (AMD EPYC).", "Together these used 72 vCPU-seconds."]}}